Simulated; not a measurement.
{"step": "CH2CCHCCH* → CH2CCHC* + CH*", "face": "NiSi(111)", "about": "Part of a network of reactions for the thermal atomic layer deposition of NiSi on itself. The slab was cut from the crystal at rev-vdW-DF2's lattice (a = 5.156, b = 3.364, c = 5.600 Å), and is 8.2 Å thick, with its lowest 57% of atoms held and Ni and Si outermost. In rev-vdW-DF2 it had the lowest surface energy, by only 1 to 3%, of 39 endings of 9 low-index faces that aren't polar, each in its smallest cell, at chemical potentials midway between those of the film's equilibria with its two neighbouring solids. In rev-vdW-DF2's tests of this slab with Cl, CO and an adatom, a finer k-mesh than the energies' moved an energy of adsorption by up to 0.01 eV (0.8%), a wider cell (where the site was the same) by 0.009 eV (0.7%), and more held layers by 0.03 eV (2.3%), where the percentages are of those energies' mean size.", "method": "Plane-wave PAW DFT in our DFT code. rev-vdW-DF2 made the structures and vibrations, from starts that learned potentials proposed, and r²SCAN+rVV10, optB88-vdW and RPBE are single points on those structures. optB88-vdW is close kin to rev-vdW-DF2, so their agreement shows little, and RPBE has no dispersion, so it binds large fragments too weakly. A star marks what is adsorbed. Each fragment is alone in its cell on a clean face, where a film that grows is crowded and rough. Energies are electronic, with no zero-point energy unless they say so. The slab is Ni42Si48, with its lowest 51 atoms held, in a cell of 1.16 nm² by 25 Å, with a dipole correction. Its k-mesh is 2×2 shifted for structures and 3×3 shifted for energies, which are extrapolated from a Gaussian smearing of 0.2 eV. Each energy had a search for lower electronic states. rev-vdW-DF2's also tested for a magnet, and the other methods have spin only where it found one. Wavenumbers are with the slab held still, so by the reduced mass the stretch of a bond to one of its atoms is too low, by up to about half where that atom is much the lighter. Reactants and products are each at their lowest found, and apart, from runs that aren't among those timed here. Free molecules and solids were relaxed in rev-vdW-DF2 too, in cells and meshes of their own, and each method has one cutoff for them and the slab. Atoms count as bonded within 1.22 times the sum of their covalent radii plus 0.1 Å, and hollows of different stacking aren't told apart.", "search": "The learned potential PET-MAD began 18 scans and 40 guesses with the bonds half made, and refined the lowest, which it also tried at 24 other places. Another learned potential climbed from 32 copies of the lowest tops. DFT tried 2 of the lowest paths, and a lower one may exist. Moves between sites and conformers are taken to be faster than the step. One calculator jumped between all these structures, which is the likely cause of any warning on its trajectory's energy.", "known_errors": ["Against 15 barriers of small molecules on Ru, Rh, Ir and NiAl, derived from measurements (three are those of functionals that match molecular beams, one of them RPBE), the mean absolute error was 0.41 eV (46% of the mean size) in rev-vdW-DF2, 0.50 (55%) in r²SCAN+rVV10, 0.35 (39%) in optB88-vdW and 0.16 (18%) in RPBE. On average rev-vdW-DF2 put the 7 from the gas 0.56 eV (77%) too low, the 5 splittings on the surface 0.29 eV (31%) too low and the 3 recombinations 0.28 eV (22%) too high. In rev-vdW-DF2, 29 differences between them of over 0.2 eV (0.87 on average) were 58% off, and 86% had the right sign. So rev-vdW-DF2 missed our pass mark (0.2 eV and 25%, with differences under 50% off and 85% right in sign). RPBE met it. Trends between faces are barely tested. No measured case had a halogen, a precursor or a large ligand, or was on Mo or a silicide.", "A random 162 steps were searched again on PET-MAD alone, about three times as hard and from another seed. In rev-vdW-DF2 its top was over 0.1 eV lower (about 14% of a typical barrier) in 24, and that much higher in 11. Only 10 of the lower ones were converged saddles that lead to the products, and those were at most 0.5 eV lower.", "As a test of the program alone, VASP made r²SCAN+rVV10 single points on the same structures for 1099 steps of smaller fragments without spin. Its barriers differed from our DFT code's by a mean 0.004 eV (0.6% of their mean size), and by at most 0.03."], "outcome": "The top is a saddle that was converged on DFT's forces, with a negative curvature along its mode. DFT relaxations from its two sides gave the structures before and after it. Those could stop at 0.05 eV/Å, so either may be a shelf and no true minimum.", "top_above_the_reactants_eV": {"rev-vdW-DF2": 2.04, "r²SCAN+rVV10": 2.06, "optB88-vdW": 2.08, "RPBE": 2.25, "range": "0.21 eV, 10% of their mean size (0.04 eV without RPBE)"}, "top_above_the_free_molecule_eV": {"rev-vdW-DF2": -2.34, "r²SCAN+rVV10": -2.81, "optB88-vdW": -2.18, "RPBE": -0.86, "range": "1.95 eV, 95% of their mean size (0.63 eV without RPBE)", "signs": "agree"}, "reaction_energy_eV": {"rev-vdW-DF2": 0.5, "r²SCAN+rVV10": 0.38, "optB88-vdW": 0.55, "RPBE": 0.68, "range": "0.30 eV, 57% of their mean size (0.17 eV without RPBE)", "signs": "agree"}, "rates": {"about": "By transition-state theory, at kT/h over the highest in free energy of the top and the two sides, with no tunnelling, diffusion or count of equivalent paths. Where two fragments meet, a constant is per site, and is to be multiplied by both coverages. The adsorbate's atoms vibrate harmonically on a rigid slab, with imaginary modes and those under 50 cm⁻¹ raised to that, which understates the entropy of what is loosely bound.", "°C": [200, 300, 400], "forward": {"rev-vdW-DF2_zero_point_change_to_the_top_eV": -0.08, "rev-vdW-DF2_prefactor_over_the_top_at_300_°C_per_s": "2.6e+12", "log10_rate_constant_per_s": {"rev-vdW-DF2": [-8.4, -4.8, -2.2], "r²SCAN+rVV10": [-8.7, -4.9, -2.3], "optB88-vdW": [-8.9, -5.2, -2.5], "RPBE": [-10.7, -6.6, -3.7], "range": [2.3, 1.8, 1.5], "range_without_RPBE": [0.5, 0.4, 0.3]}}, "backward": {"rev-vdW-DF2_zero_point_change_to_the_top_eV": -0.03, "rev-vdW-DF2_prefactor_over_the_top_at_300_°C_per_s": "7.1e+12", "log10_rate_constant_per_s": {"rev-vdW-DF2": [-3.3, -0.5, 1.5], "r²SCAN+rVV10": [-4.8, -1.7, 0.5], "optB88-vdW": [-3.2, -0.4, 1.6], "RPBE": [-3.5, -0.6, 1.4], "range": [1.6, 1.3, 1.1], "range_without_RPBE": [1.6, 1.3, 1.1]}}, "from_the_gas": {"about": "Of an ideal gas that is trapped at every collision, and then either leaves or takes this step, on 15 sites a nm².", "collisions_per_site_and_s_at_10_Pa": [10000.0, 9200.0, 8500.0], "log10_chance_per_collision": {"rev-vdW-DF2": [0.0, 0.0, 0.0], "r²SCAN+rVV10": [0.0, 0.0, 0.0], "optB88-vdW": [0.0, 0.0, 0.0], "RPBE": [0.0, -0.3, -1.2], "range": [0.0, 0.3, 1.2], "range_without_RPBE": [0.0, 0.0, 0.0]}}}, "in_rev-vdW-DF2": {"apart": {"CH2CCHCCH*": "C to 2 Si; C to 1 Ni and 1 Si; C to 1 Ni; C to 1 Si", "CH*": "C to 1 Ni and 3 Si", "CH2CCHC*": "C to 1 Ni and 2 Si; C to 1 Si; C to 1 Ni and 1 Si; C to 1 Ni"}, "along_the_path": {"before": {"eV_against_the_top_on_the_structures_mesh": -0.64, "parting_C1–C3_Å": 1.57, "bonded": "C to 1 Ni and 2 Si (×2); C to 1 Si; C to 1 Ni and 1 Si; C to 1 Ni"}, "top": {"eV_against_the_top_on_the_structures_mesh": 0.0, "parting_C1–C3_Å": 2.54, "bonded": "C to 1 Ni and 2 Si (×2); C to 1 Si; C to 1 Ni and 1 Si; C to 1 Ni"}, "after": {"eV_against_the_top_on_the_structures_mesh": -0.63, "parting_C1–C3_Å": 3.62, "bonded": "C to 2 Ni and 1 Si; C to 1 Ni and 2 Si; C to 1 Si; C to 1 Ni and 1 Si; C to 1 Ni"}}, "at_the_top": {"bonds_to_the_slab_Å": {"C1–Si(s)": [1.82, 2.41], "C1–Ni(s)": [1.86], "C3–Si(s)": [1.87, 1.89], "C3–Ni(s)": [2.1], "C4–Si(s)": [2.01], "C6–Si(s)": [1.9], "C6–Ni(s)": [2.19], "C7–Ni(s)": [2.19]}, "own_bonds_Å": {"C1–H2": 1.09, "C3–C4": 1.51, "C4–H5": 1.1, "C4–C6": 1.53, "C6–C7": 1.4, "C7–H8": 1.1, "C7–H9": 1.09}, "bader_charge_e": -3.65, "bader_charges_e": {"C1": -1.06, "H2": 0.08, "C3": -1.47, "C4": -0.47, "H5": 0.03, "C6": -0.73, "C7": -0.12, "H8": 0.03, "H9": 0.05}, "work_function_eV": {"clean": 4.92, "with_it": 4.39}, "d_band_centre_of_the_bonded_atoms_when_clean_eV": -2.04, "largest_move_of_a_slab_atom_Å": 0.5, "wavenumbers_cm-1": "48 192 234 313 341 376 455 497 552 599 618 663 677 748 808 855 880 946 1028 1095 1181 1300 1457 2934 3009 3057 3105", "structure_Å": "C1 0.00 0.00 0.69; H2 0.04 -0.27 1.75; C3 0.90 -2.34 0.27; C4 0.81 -3.57 1.15; H5 1.08 -3.40 2.21; C6 -0.54 -4.28 1.06; C7 -1.56 -3.96 1.96; H8 -1.43 -3.13 2.67; H9 -2.38 -4.65 2.18; Si(s) -0.66 -1.89 -0.65; Ni(s) -1.52 0.22 -0.36; Si(s) 0.86 1.21 -0.37; Ni(s) 1.52 -3.04 -1.61; Si(s) 2.50 -1.47 -0.21; Si(s) 2.18 -4.54 0.05; Si(s) -0.87 -5.66 -0.21; Ni(s) -2.26 -3.56 -0.09"}}, "notes": ["No barrier was sought between the gas and its adsorbed state."], "doubts": ["Some of these results are doubtful; see the notes after them."], "notes_on_the_results": {"doubts": ["On a rigid slab the saddle has no imaginary mode, so its lowest one is left out of the rates."]}, "run_times": ["a search for a fragment's poses with the learned potential PET-MAD (99 atoms): 1,070 s on 16 vCPUs (AMD EPYC).", "a search for a step's saddles with the learned potential PET-MAD (99 atoms): 598 s on 16 vCPUs (AMD EPYC).", "rev-vdW-DF2 search for a saddle and its ends in our DFT code, with the learned potential PET-MAD choosing the steps (99 atoms): 773 s on 16 vCPUs (AMD EPYC).", "rev-vdW-DF2 relaxation of a slab in our DFT code (90 atoms): 40 s on 16 vCPUs (AMD EPYC).", "rev-vdW-DF2 single point on a slab in our DFT code, with a search for lower electronic states, 3 runs (90 to 99 atoms): 27 to 255 s each on 16 vCPUs (AMD EPYC).", "r²SCAN+rVV10 single point on a slab in our DFT code, with a search for lower electronic states, 2 runs (90 to 99 atoms): 126 to 140 s each on 16 vCPUs (AMD EPYC).", "optB88-vdW single point on a slab in our DFT code, with a search for lower electronic states, 2 runs (90 to 99 atoms): 44 to 107 s each on 16 vCPUs (AMD EPYC).", "RPBE single point on a slab in our DFT code, with a search for lower electronic states, 2 runs (90 to 99 atoms): 29 to 47 s each on 16 vCPUs (AMD EPYC).", "searches for saddles and their ends with a learned potential, and not DFT (99 atoms): 25 s on one shared H100.", "rev-vdW-DF2 force constants of an adsorbate by finite differences in our DFT code, 2 runs (99 atoms): 359 to 574 s each on 16 vCPUs (AMD EPYC)."]}